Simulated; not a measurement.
{"formula": "Sr3Al2Ge4", "space_group": "C2/m", "property": "pair of antisites", "of": {"defect": "Al and Ge on each other's sites", "charge": 0}, "method": {"name": "r²SCAN supercell, relaxed in a fixed cell", "program": "dft", "known_error": "It wasn't checked against measurement; in our tests larger cells changed it by up to 0.52 eV, and may change it by more where the two atoms aren't neighbours or leave their sites."}, "notes": ["Two nearby atoms of unlike elements, from among Al, Ge and Sr, were exchanged in a supercell of 72 atoms that repeats every 12.2 Å, and all atoms were relaxed in the fixed cell.", "An element's sites are numbered in the order in which the structure lists them."], "caution": "The crystal's structure or ground state is in some doubt; see the notes after the results.", "structure": {"cell": {"a": 12.732, "b": 4.176, "c": 8.881, "beta": 110.5}, "sites": [["Sr", "2a", 0, 0, 0], ["Sr", "4i", 0.3951, 0, 0.3137], ["Al", "4i", 0.2946, 0, 0.6492], ["Ge", "4i", 0.1077, 0, 0.3912], ["Ge", "4i", 0.2882, 0, 0.9444]], "relaxed_in": "r²SCAN", "starting_structure": "a calculated one from the Materials Project"}, "values": {"energy_to_exchange_two_nearby_atoms_eV": 1.08}, "ground_state": {"method": "r²SCAN", "program": "dft", "energy_above_hull_meV_per_atom": 0, "magnetic_order": "none"}, "notes_on_the_results": {"notes": ["The cheapest pair that stays exchanged is Al–Ge2 (2.65 Å), whose exchange takes 1.08 eV.", "The mean distance to the atoms that were nearest to each site goes from 2.59 to 2.61 Å with Ge on Al's site (3 Ge and 1 Al, which end at 2.53 to 2.82 Å) and from 2.64 to 2.56 Å with Al on Ge2's site (3 Ge).", "A learned potential (PET-OMat) gave DFT its first guesses, and found no other low minimum by pushing the atoms around this pair, leaving aside any in which it goes back. Also relaxed: Al–Ge1 (2.52 Å), 0.78 eV higher; Al–Ge1 (2.66 Å), 0.81 eV higher; Ge2–Sr2 (3.36 Å), 2.88 eV higher; Ge2–Sr1 (3.87 Å) from its first guess, 4.52 eV higher; Ge2–Sr1 (3.87 Å) from a pushed guess, 4.59 eV higher. Part of that comparison is only on the relaxation's coarser k-points. Ge2–Sr1 (3.31 Å), Ge1–Sr2 (3.30 Å), Ge1–Sr1 (3.26 Å) and Ge1–Sr1 (5.30 Å) don't count, since on relaxing one of the two atoms goes back to its own site. Further pairs were relaxed only with that potential, which puts Al–Sr2 (3.30 Å), Al–Sr2 (3.63 Å), Al–Sr1 (3.90 Å) and 3 more higher, though it can misrank them.", "The remaining notes are on the crystal's structure and ground state.", "The ground state's bands, in r²SCAN, touch or overlap only slightly, and that functional can close a real gap."]}, "run_times": {"this_property": ["The learned potential PET-OMat, relaxations of a supercell with an antisite pair, 2 runs (72 atoms): 45 s (12 defect positions) and 81 s (3 defect positions) on 16 vCPUs (AMD EPYC).", "r²SCAN relaxation in a fixed cell, 13 runs (72 atoms, 9 k-points): from 37 s (6 steps) to 5.1 min (34 steps) on 16 vCPUs (AMD EPYC), summing to 25 min.", "r²SCAN single point, 24 runs: from 11 s (9 atoms, 216 k-points) to 2.5 min (72 atoms, 9 k-points, spin-polarised) on 16 vCPUs (AMD EPYC), summing to 37 min.", "r²SCAN single point (9 atoms, 72 k-points): 11 s on 4 vCPUs (AMD EPYC).", "Together these used 17 vCPU-hours.", "Its runs, timed or not, include those on the perfect crystal."]}}